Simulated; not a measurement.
{"formula": "Rb2CaMnBr6", "space_group": "R-3", "property": "magnetic ground state among collinear orders", "method": {"name": "r²SCAN+U+rVV10 (U = 1.7 eV on Mn)", "program": "dft", "known_error": "On oxides and halides with a U in our tests, it told rightly whether a magnet has a net moment or is an antiferromagnet in 158 of 184, missed measured ordered moments by 0.3 μB on average, and gave an order to 10 of 11 that really have none. Its competing phases and elements may have used any of our builds. Put on one zero, their energies agreed within 0.13 meV per atom in nine of ten, but about one magnetic run in fifty ended in another state."}, "notes": ["The moments are spins alone, and a site's is that within a sphere whose radius is about 0.4 of its atom's shortest bond.", "In our tests on five chlorides and bromides, the gap in r²SCAN with a U was up to 1.5 eV too narrow."], "caution": "Some of these results are doubtful; see the notes after them.", "structure": {"cell": {"a": 7.773, "c": 18.52}, "sites": [["Rb", "6c", 0, 0, 0.252], ["Ca", "3a", 0, 0, 0], ["Mn", "3b", 0, 0, 0.5], ["Br", "18f", 0.0118, 0.4481, 0.2482]], "relaxed_in": "r²SCAN+U+rVV10 (U = 1.7 eV on Mn)", "starting_structure": "a calculated one from the Alexandria database"}, "values": {"magnetic_order": "antiferromagnetic", "kind_of_order_is_decided_in_this_method": true, "net_moment_μB_per_formula_unit": 0.0, "site_moments_μB": {"Mn": [4.55, -4.55]}, "list_of_orders": [{"order": "the ground state's order (spins opposed in all of the Mn–Mn pairs at 7.63 Å)", "energy_meV_per_magnetic_atom": -0.8}, {"order": "spins opposed in 1/3 of the Mn–Mn pairs at 7.63 Å", "energy_meV_per_magnetic_atom": -0.6}, {"order": "spins opposed in 2/3 of the Mn–Mn pairs at 7.63 Å", "energy_meV_per_magnetic_atom": -0.5}, {"order": "parallel spins", "energy_meV_per_magnetic_atom": 0}]}, "ground_state": {"method": "r²SCAN+U+rVV10", "program": "dft", "energy_above_hull_meV_per_atom": 21}, "notes_on_the_results": {"notes": ["By their coarse meshes of k-points, the list's energies can be several meV off.", "Spins are opposed in all of the Mn–Mn pairs at 7.63 Å and in none at 7.77 Å. The spins form alternating (001) layers, 6.2 Å apart. With its spins parallel, the net moment is 5.00 μB per formula unit, which counts the spin outside the spheres too. The spins lie 7.6 Å or more apart and hardly couple, so they would be paramagnetic at all but the lowest temperatures.", "This is the lowest state found from four collinear starts. The list's distances and energies, per Mn, are from rougher runs with fewer k-points, on the structure relaxed from parallel spins. With the full k-points, and relaxed only where that promised a gain, this state lies 0.8 meV per Mn below parallel spins. Relaxing this order promised next to no gain, so its structure is the one to which the parallel start relaxed."]}}